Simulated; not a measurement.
{"material": "amorphous SiO₂/largely crystalline HfO₂ with an oxide layer of Pb", "family": "dipole layers between amorphous silica and largely crystalline hafnia", "design": {"dopant": "Pb", "codopant": null, "share": 50}, "added_cations_1e14_per_cm2": {"Pb": 7.26}, "method": "Learned potentials made this structure. NEP89 quenched the two films, and PET-MAD relaxed them, and then, with every mass set to 25 u, melted the middle of the stack at 5000 K, held it at 3200 K for 4.5 ps, cooled it to 1400 K in 9 ps and then to 100 K, and relaxed it. r²SCAN at 500 eV (PAW, Γ point, dipole correction) then relaxed it for up to 12 steps, towards 0.12 eV/Å. Atoms tagged 0 stayed where the potentials put them, and those tagged 2 moved as one body. The undoped stacks' and crystalline oxides' values were calculated beforehand in the DFT code, with the same PAW files. A threshold shift is the vacuum step of a blank, which is the same stack with a layer of HfO₂, less this stack's.", "check_against_measurements": "This method missed its check: for six elements, differences between mean shifts were 0.32 V off, where 0.25 was allowed and predicting no change gives 0.44. That supports a large change's direction, and not its size. The other quantities are unchecked. No measured shift was compared for Pb.", "limits": "There is no silicon channel, gate metal or fixed charge, and the layer was put at the interface by hand. The potentials have no explicit long-range electrostatics. PET-MAD's energies favour large dipoles more than r²SCAN's do, so it probably exaggerates differences between layers. The slab's free faces can set its gap. The melt's height is fixed by an assumed volume for each oxide, which the added thickness mostly repeats.", "note": "This is one small glass. Its step scatters from glass to glass by 0.6 to 1.2 V, depending on the layer, so only the mean of many is a prediction. A state's shares are as the DFT code divides it among the atoms, and another division would give other shares.", "zero_of_the_shifts": "The blank only adds HfO₂ to HfO₂, which should shift nothing, yet its vacuum step lies 0.26 ± 0.05 V from that of the stack with no layer, for an unknown cause. So the zero of these shifts is unsure by about that much, and those from the blank were mostly more negative than the measured ones.", "threshold_shift_of_all_cells_V": {"mean": -0.876, "standard_error": 0.071, "cells": 128, "mean_from_the_stack_with_no_layer": -0.611}, "r2SCAN": {"vacuum_step_hafnia_less_silica_eV": -1.386, "slab_gap_eV": 3.509, "highest_filled_state_shares": {"O": 0.75, "Si": 0.02, "Hf": 0.02, "Pb": 0.22}, "lowest_empty_state_shares": {"O": 0.36, "Si": 0.01, "Hf": 0.05, "Pb": 0.58}, "threshold_shift_V": -0.294, "largest_force_left_eV_per_angstrom": 0.087, "dopants": {"Pb": {"effective_coordination_number": 3.17, "oxygen_bond_angstrom": 2.326, "share_of_its_oxygens_on_Si": 0.47, "share_of_its_oxygens_on_Hf": 0.53}}, "Si_O_Si_bridges": 41, "oxygens_on_one_Si": 14, "O_O_bonds": 0}, "structure_from_the_learned_potentials": {"cell_angstrom": [10.5, 10.5, 30.0], "elements": "O O Si O O Si O Si Si O O O Si O O O O O O O O O O Si O O O O O Si Si O Si Si O O O O Si O O O O Si Si O Si Si Si O O Si Si O Si O O O Si O O O Si O Si O O Si O O O Si O O Hf O O O Hf O Hf O O O O O O Hf O O Hf O O O O O Hf O Hf O Hf O Hf O Hf Hf O Hf Hf Hf O Hf O O Hf O O Hf O Hf O Hf O O O O O O O O Hf Hf O Hf O O O O Hf O Hf O O O Pb O Pb O O O Pb O Pb O Pb Pb Pb O O Pb", "tags": "1011100100000111101111000110011001011110001000101000001011010010000110101212212112111221121111211222112222122221212121221122122111121112222112121111111111111111", "positions_angstrom": [[6.959, 6.752, 11.452], [4.267, 9.809, 8.947], [5.168, 0.455, 13.986], [6.083, 1.024, 10.232], [6.03, 1.501, 14.839], [1.011, 0.326, 6.899], [6.202, 9.382, 7.026], [7.608, 9.285, 13.188], [4.406, 6.244, 7.368], [1.91, 1.123, 5.798], [3.037, 5.492, 7.759], [6.726, 3.792, 5.338], [10.164, 8.204, 6.787], [1.073, 6.457, 10.16], [3.682, 6.411, 19.394], [3.974, 1.066, 17.218], [8.36, 5.282, 13.365], [7.624, 4.59, 7.757], [2.263, 8.922, 10.4], [8.561, 10.364, 13.852], [3.83, 0.018, 14.81], [3.279, 0.849, 10.466], [8.337, 10.475, 8.017], [10.288, 6.881, 9.328], [7.386, 8.302, 9.065], [1.94, 5.023, 12.137], [7.699, 9.241, 11.547], [5.408, 3.419, 7.62], [9.9, 5.67, 8.322], [4.792, 0.374, 11.025], [3.406, 8.127, 11.321], [10.489, 1.35, 7.605], [3.357, 1.663, 6.325], [2.294, 5.482, 10.615], [8.288, 2.269, 6.685], [2.208, 4.172, 9.6], [3.532, 6.602, 10.648], [1.576, 0.579, 16.166], [7.748, 7.9, 10.607], [9.252, 4.658, 5.835], [2.946, 2.609, 7.606], [0.332, 9.541, 6.174], [4.678, 9.211, 11.32], [2.288, 4.052, 7.934], [7.985, 3.82, 6.366], [8.599, 2.178, 9.321], [7.273, 2.214, 10.379], [4.647, 9.438, 7.406], [2.767, 10.145, 9.476], [0.233, 6.815, 6.152], [1.908, 10.267, 8.124], [6.268, 4.406, 8.61], [8.918, 1.454, 7.923], [4.84, 5.424, 6.002], [7.221, 6.391, 13.067], [10.433, 8.205, 8.401], [4.823, 1.042, 12.517], [6.51, 3.643, 10.002], [7.622, 9.087, 7.68], [9.245, 7.261, 10.498], [4.16, 0.255, 6.552], [5.475, 5.844, 8.577], [4.088, 7.826, 20.107], [4.175, 7.852, 7.158], [10.364, 5.351, 6.79], [8.543, 8.26, 6.627], [1.026, 4.237, 6.933], [3.059, 1.081, 15.869], [2.879, 7.926, 12.829], [4.233, 2.712, 5.408], [6.035, 9.548, 13.771], [5.255, 3.833, 6.024], [6.282, 10.005, 18.746], [6.738, 0.798, 24.601], [7.117, 2.51, 20.435], [6.741, 4.298, 24.611], [1.487, 0.796, 24.602], [8.272, 4.222, 20.781], [2.782, 9.539, 24.233], [0.592, 2.556, 18.853], [7.252, 5.92, 20.581], [9.508, 2.546, 22.842], [5.585, 0.689, 20.996], [5.453, 2.551, 19.156], [4.237, 4.411, 17.205], [9.18, 7.798, 24.654], [6.786, 6.045, 22.65], [4.636, 4.475, 19.098], [5.713, 4.448, 20.976], [6.783, 9.548, 22.644], [1.864, 5.971, 20.561], [0.553, 0.757, 21.073], [0.404, 6.231, 15.003], [8.154, 7.941, 20.422], [6.787, 2.555, 22.648], [10.177, 4.414, 17.032], [9.489, 4.857, 15.063], [1.535, 6.042, 22.65], [2.785, 2.542, 24.235], [6.739, 7.799, 24.603], [7.099, 9.72, 20.582], [7.736, 5.235, 16.075], [8.034, 9.545, 24.228], [4.255, 9.541, 22.842], [0.121, 0.796, 23.128], [8.035, 2.544, 24.232], [5.526, 7.822, 20.881], [8.035, 6.045, 24.235], [2.784, 6.04, 24.237], [0.12, 7.795, 23.129], [3.928, 7.792, 24.66], [4.607, 0.664, 19.047], [3.933, 4.29, 24.662], [6.14, 7.913, 16.469], [5.369, 7.792, 23.132], [0.369, 7.737, 21.008], [4.257, 6.043, 22.849], [9.629, 4.048, 19.009], [1.486, 7.792, 24.605], [0.124, 4.296, 23.132], [0.013, 3.374, 14.256], [1.762, 9.659, 20.527], [9.179, 0.793, 24.653], [9.506, 9.546, 22.836], [0.841, 6.283, 18.868], [3.927, 0.787, 24.655], [1.537, 2.552, 22.648], [3.086, 2.536, 15.08], [0.44, 4.336, 20.898], [3.699, 9.206, 19.342], [9.855, 7.72, 19.214], [5.374, 4.295, 23.136], [2.881, 4.12, 20.133], [1.597, 2.492, 20.541], [2.864, 0.96, 20.093], [4.26, 2.545, 22.848], [1.533, 9.543, 22.646], [9.183, 4.293, 24.655], [5.369, 0.793, 23.13], [8.219, 2.772, 18.729], [7.36, 6.612, 17.338], [1.49, 4.295, 24.61], [0.572, 9.385, 18.937], [9.507, 6.045, 22.846], [7.243, 9.834, 16.66], [5.781, 6.166, 13.757], [1.714, 2.812, 13.064], [7.917, 7.776, 13.693], [2.828, 7.824, 21.147], [8.698, 8.177, 17.562], [8.221, 2.06, 13.932], [7.848, 2.198, 11.84], [4.488, 7.65, 14.774], [6.197, 5.849, 18.831], [1.685, 5.404, 16.819], [5.094, 3.754, 15.259], [0.704, 7.046, 12.9], [8.186, 0.797, 20.603], [8.715, 5.947, 18.954], [10.425, 0.748, 17.546]]}, "structure_after_r2SCAN": {"cell_angstrom": [10.5, 10.5, 30.0], "elements": "O O Si O O Si O Si Si O O O Si O O O O O O O O O O Si O O O O O Si Si O Si Si O O O O Si O O O O Si Si O Si Si Si O O Si Si O Si O O O Si O O O Si O Si O O Si O O O Si O O Hf O O O Hf O Hf O O O O O O Hf O O Hf O O O O O Hf O Hf O Hf O Hf O Hf Hf O Hf Hf Hf O Hf O O Hf O O Hf O Hf O Hf O O O O O O O O Hf Hf O Hf O O O O Hf O Hf O O O Pb O Pb O O O Pb O Pb O Pb Pb Pb O O Pb", "tags": "1011100100000111101111000110011001011110001000101000001011010010000110101212212112111221121111211222112222122221212121221122122111121112222112121111111111111111", "positions_angstrom": [[6.962, 6.869, 11.526], [4.267, 9.809, 8.947], [5.45, 0.8, 13.839], [6.096, 1.048, 10.093], [6.446, 1.836, 14.522], [1.011, 0.326, 6.899], [6.202, 9.382, 7.026], [7.779, 9.446, 13.125], [4.406, 6.244, 7.368], [1.91, 1.123, 5.798], [3.037, 5.492, 7.759], [6.726, 3.792, 5.338], [10.164, 8.204, 6.787], [1.126, 6.523, 10.095], [4.128, 7.299, 19.29], [4.554, 1.882, 17.049], [8.464, 5.413, 13.402], [7.624, 4.59, 7.757], [2.306, 8.996, 10.459], [8.791, 10.469, 13.784], [4.187, 0.52, 14.833], [3.303, 0.921, 10.402], [8.337, 10.475, 8.017], [10.288, 6.881, 9.328], [7.386, 8.302, 9.065], [2.01, 5.2, 12.123], [7.858, 9.323, 11.488], [5.408, 3.419, 7.62], [9.9, 5.67, 8.322], [4.824, 0.464, 10.952], [3.518, 8.213, 11.317], [10.489, 1.35, 7.605], [3.357, 1.663, 6.325], [2.346, 5.569, 10.586], [8.288, 2.269, 6.685], [2.24, 4.218, 9.607], [3.588, 6.704, 10.608], [2.064, 1.312, 16.199], [7.782, 7.947, 10.609], [9.252, 4.658, 5.835], [2.946, 2.609, 7.606], [0.332, 9.541, 6.174], [4.767, 9.311, 11.289], [2.288, 4.052, 7.934], [7.985, 3.82, 6.366], [8.599, 2.178, 9.321], [7.265, 2.222, 10.334], [4.647, 9.438, 7.406], [2.777, 10.185, 9.474], [0.233, 6.815, 6.152], [1.908, 10.267, 8.124], [6.268, 4.406, 8.61], [8.918, 1.454, 7.923], [4.84, 5.424, 6.002], [7.323, 6.526, 13.124], [10.433, 8.205, 8.401], [4.891, 1.223, 12.388], [6.52, 3.67, 10.007], [7.622, 9.087, 7.68], [9.238, 7.22, 10.492], [4.16, 0.255, 6.552], [5.475, 5.844, 8.577], [4.528, 8.717, 19.992], [4.175, 7.852, 7.158], [10.364, 5.351, 6.79], [8.543, 8.26, 6.627], [1.026, 4.237, 6.933], [3.536, 1.742, 15.783], [3.048, 8.045, 12.848], [4.233, 2.712, 5.408], [6.217, 9.822, 13.649], [5.255, 3.833, 6.024], [6.74, 10.855, 18.638], [7.199, 1.685, 24.475], [7.535, 3.38, 20.315], [7.202, 5.184, 24.485], [1.948, 1.683, 24.476], [8.707, 5.079, 20.696], [3.243, 10.425, 24.106], [1.031, 3.406, 18.762], [7.698, 6.786, 20.466], [9.969, 3.433, 22.716], [6.042, 1.587, 20.864], [5.874, 3.443, 19.013], [4.53, 5.308, 17.092], [9.64, 8.685, 24.528], [7.247, 6.931, 22.523], [5.049, 5.357, 18.976], [6.153, 5.325, 20.856], [7.244, 10.435, 22.518], [2.302, 6.877, 20.427], [1.024, 1.64, 20.953], [0.561, 6.788, 14.806], [8.603, 8.826, 20.279], [7.248, 3.441, 22.521], [10.588, 5.22, 16.999], [9.787, 5.322, 15.046], [1.996, 6.929, 22.523], [3.246, 3.429, 24.109], [7.2, 8.686, 24.477], [7.568, 10.602, 20.464], [8.086, 5.848, 16.099], [8.495, 10.431, 24.102], [4.716, 10.427, 22.716], [0.582, 1.683, 23.002], [8.496, 3.431, 24.106], [5.966, 8.707, 20.761], [8.496, 6.932, 24.108], [3.244, 6.927, 24.111], [0.581, 8.682, 23.002], [4.389, 8.679, 24.533], [5.078, 1.526, 18.924], [4.394, 5.177, 24.535], [6.545, 8.595, 16.36], [5.83, 8.679, 23.006], [0.816, 8.598, 20.87], [4.718, 6.929, 22.723], [10.065, 4.883, 18.964], [1.947, 8.679, 24.478], [0.584, 5.182, 23.006], [0.351, 3.797, 14.477], [2.198, 10.55, 20.389], [9.64, 1.679, 24.527], [9.967, 10.433, 22.71], [1.301, 7.183, 18.716], [4.388, 1.674, 24.529], [1.998, 3.439, 22.522], [3.586, 3.137, 14.909], [0.885, 5.22, 20.775], [4.138, 10.086, 19.211], [10.302, 8.593, 19.07], [5.835, 5.181, 23.01], [3.328, 5.012, 20.038], [2.076, 3.371, 20.422], [3.314, 1.844, 19.925], [4.72, 3.432, 22.722], [1.994, 10.43, 22.519], [9.643, 5.18, 24.529], [5.829, 1.679, 23.003], [8.638, 3.635, 18.624], [7.834, 7.36, 17.224], [1.951, 5.182, 24.484], [0.968, 10.291, 18.826], [9.968, 6.932, 22.719], [7.651, 10.548, 16.496], [5.918, 6.303, 13.92], [1.959, 3.134, 13.164], [8.012, 7.934, 13.68], [3.275, 8.723, 21.036], [9.166, 8.948, 17.379], [8.574, 2.235, 13.754], [7.787, 2.138, 11.805], [4.812, 8.073, 14.845], [6.641, 6.689, 18.717], [2.034, 6.257, 16.619], [5.667, 4.263, 15.443], [0.84, 7.486, 12.738], [8.639, 1.684, 20.507], [9.17, 6.794, 18.879], [10.826, 1.65, 17.423]]}, "run_times": ["melt and quench of 2 cells with the learned potential PET-MAD, 64 runs (160 atoms): 1,930 to 5,071 s each on 4 vCPUs (AMD EPYC, Intel Xeon).", "r²SCAN relaxation, 128 runs (160 atoms): 90 to 915 s each on 16 vCPUs (AMD EPYC, Intel Xeon).", "HSE06 single point, 4 runs (160 atoms): 415 to 471 s each on 16 vCPUs (AMD EPYC)."]}